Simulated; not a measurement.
{"formula": "ScZrCo", "space_group": "Cmc2_1", "property": "electric field gradients and quadrupole couplings", "method": {"name": "r²SCAN", "program": "dft", "known_error": "In our tests on 74 crystals, none a known magnet or with a U, 83 quadrupole couplings lay typically 10% from the measured ones, but small ones can be far off, and in four salts with nearly degenerate d orbitals Fe's Mössbauer splittings were mostly 1.6 to 3 times too large."}, "notes": ["The gradients are for atoms at rest. Vzz is the tensor's principal value of largest size. A coupling is the size of eQVzz/h, for the isotope's tabulated quadrupole moment Q (Stone, IAEA, INDC(NDS)-0833, 2021).", "The gradients are those of the magnetic state, whose order, uneven filling of the orbitals or slight distortion can give a site a gradient or an asymmetry that the structure's symmetry forbids. Where it makes a site's atoms differ, the largest is given. An NQR line leaves out the hyperfine field of that order, which would split it.", "The remaining notes are on the crystal's structure and ground state.", "r²SCAN puts the magnetic metals Cr, Fe and Co too low in energy beside many of their compounds, so one that has been made can seem unstable, most of all where that element is among its competing phases.", "r²SCAN can give a metal moments that are too large, or that the real one lacks, and can choose the wrong order."], "caution": "Some of these results are doubtful; see the notes after them.", "structure": {"cell": {"a": 3.277, "b": 11.329, "c": 6.246}, "sites": [["Sc", "4a", 0, 0.2085, 0], ["Zr", "4a", 0, 0.4785, 0.1811], ["Co", "4a", 0, 0.1149, 0.4033]], "relaxed_in": "r²SCAN", "starting_structure": "a calculated one from the Alexandria database"}, "values": {"sites": {"Sc": {"Vzz_1e21_V_per_m2": -1.73, "asymmetry": 0.94, "Vzz_axis": "at 40° to its shortest bond (to Co)", "isotope": "45Sc", "quadrupole_coupling_size_MHz": 9.23, "highest_NQR_line_MHz": 1.79}, "Zr": {"Vzz_1e21_V_per_m2": 7.78, "asymmetry": 0.37, "isotope": "91Zr", "quadrupole_coupling_size_MHz": 33.1, "highest_NQR_line_MHz": 9.69}, "Co": {"Vzz_1e21_V_per_m2": -3.2, "asymmetry": 0.76, "isotope": "59Co", "quadrupole_coupling_size_MHz": 32.5, "highest_NQR_line_MHz": 6.53}}}, "ground_state": {"method": "r²SCAN", "program": "dft", "energy_above_hull_meV_per_atom": 116, "magnetic_order": "antiferromagnetic"}, "notes_on_the_results": {"notes": ["At Zr and Co, a coarser mesh of k-points may change the gradient by up to a quarter, or by 0.04 × 10²¹ V/m² where it is small.", "Where the asymmetry is near 1, Vzz's sign and axis say little.", "The remaining notes are on the crystal's structure and ground state.", "Another structure of this formula, one from our own calculations in space group Pnma, lies 60 meV per atom below the crystal."]}, "run_times": {"this_property": ["r²SCAN single point with electric field gradients, 2 runs (6 atoms, spin-polarised): 2.5 min (1,600 k-points) and 3.8 min (3,402 k-points) on 16 vCPUs."]}}